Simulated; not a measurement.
{"formula": "Ca2Au7Ga2", "space_group": "C2/m", "property": "optical response and colour of a metal", "method": {"name": "r²SCAN", "program": "dft", "known_error": "In our tests on 21 metals, its reflectance near 633 nm missed the measured one by 4 percentage points in the median, but by 19 to 28 in copper, TiN and AuAl₂, and in an earlier test by 38 in VN."}, "notes": ["The spectrum is that of independent particles, without local fields or spin–orbit coupling. The free electrons' damping isn't calculated, but taken as 0.1 eV. The transitions between bands are smeared by 0.1 eV, and their lifetimes, which would smooth peaks and dips, are left out.", "A reflectance is a flat surface's at normal incidence, and the colour is that of its mirror reflection in daylight. They and ε are means over polarisations. The film is free-standing and has that mean ε, and the sunlight is AM1.5G. The sphere is far smaller than the wavelength, and a value for a range is a mean over photon energy.", "r²SCAN puts the filled d bands of Au too high, so any transitions from them begin too low, in a true metal by some tenths of an eV.", "The lowest plasmon is taken as the first energy at which ε₁ rises through zero with an ε₂ under 2, or under 5 if that zero is sharp. The strongest peak of energy loss can lie far higher. Over 8 eV ε₁ often grazes zero, so the plasmon can be many eV wide, and another zero could have counted. Its energy hasn't been tested against measurement."], "values": {"unscreened_plasma_energy_of_free_electrons_eV": 5.24, "least_unscreened_plasma_energy_over_polarisations_eV": 3.77, "polarisation_of_plasmon_and_onset": "in the direction in which the crystal conducts best", "lowest_plasmon_eV": 10.17, "interband_onset_eV": null, "reflectance_percent": {"450 nm": 55, "550 nm": 67, "633 nm": 70, "650 nm": 71}, "permittivity_at_633_nm": {"ε1": -12, "ε2": 12}, "interband_ε2": {"0.5 eV": 85, "0.75 eV": 71, "1 eV": 35, "1.25 eV": 23, "1.5 eV": 16, "2 eV": 11, "3 eV": 6.0, "5 eV": 5.5}, "plasmonic_quality_−ε1/ε2_at_633_nm": 1.0, "colour_CIELAB": {"L*": 85, "a*": -1, "b*": 10, "C*": 10}, "sunlight_absorbed_by_an_opaque_piece_percent": 29, "daylight_through_a_10_nm_film_percent": 37, "width_of_hyperbolic_range_eV": 0.0, "absorption_of_a_small_sphere_in_water_um2_per_um3": {"400 to 700 nm": 28, "700 to 1350 nm": 3.9}, "mean_interband_ε2_from_800_to_2500_nm": 43}, "structure": {"cell": {"a": 10.272, "b": 9.157, "c": 5.378, "beta": 116.48}, "sites": [["Ca", "4g", 0, 0.2465, 0], ["Au", "2c", 0, 0, 0.5], ["Au", "4i", 0.2778, 0, 0.0085], ["Au", "8j", 0.1605, 0.2569, 0.6431], ["Ga", "4i", 0.2763, 0, 0.5152]], "relaxed_in": "r²SCAN", "starting_structure": "a calculated one from the Alexandria database"}, "ground_state": {"method": "r²SCAN", "program": "dft", "energy_above_hull_meV_per_atom": 75, "magnetic_order": "none"}, "notes_on_the_results": {"notes": ["The free electrons' plasma energy is 5.24 eV (6.1 along b, 5.6 at 5° from c and 3.8 nearly perpendicular to the bc plane). The plasmon is given for light polarised in the direction in which the crystal conducts best. That polarisation's ε₁ first rises through zero at 8.52 eV, but with an ε₂ of 2.2 that is too damped to count as a plasmon. With such a loss a zero counts only if its width is under a fifth of its energy, and this one's width is 5.56 eV. The lowest zero that is sharp, or has little loss, is the plasmon at 10.17 eV.", "For light polarised in the direction in which the crystal conducts best, the ε₂ of the transitions between bands is already over 1 at 0.3 eV, the lowest energy that is looked at, so no onset is given. A clear window, in which it stays under 1 just above the plasmon, is looked for only where the plasmon lies under 5 eV.", "At 633 nm, by axis, ε is −19 + 9.1i along b, −12 + 12i at 3° from c and −5.8 + 14i nearly perpendicular to the bc plane. Depending on the polarisation, the reflectance runs from 60 to 83%, a contrast of 23 points.", "The absorption of a small sphere of it in water has no strong, clear peak between 0.5 and 5 eV, but rises to 76 μm² per μm³ by 5 eV. The sphere's plasmon needs ε₁ near −3.5 and a small ε₂.", "From 3.27 eV to 5.23 eV, ε₁ is negative for one polarisation and positive for another, and that is the widest of several such stretches. But to count as hyperbolic it has to be larger in size than ε₂ in both, and no such range is 0.05 eV wide. Within that stretch it comes nearest at 4.36 eV, where ε is −1.4 + 5.1i along b and 1.6 + 5.9i at 11° from a."]}, "run_times": {"this_property": ["r²SCAN single point with independent-particle optics (11 atoms, 288 k-points, 144-point k-mesh for the optics, 166 bands, k·p interpolation between the k-points): 70 s on 16 vCPUs (AMD EPYC)."]}}